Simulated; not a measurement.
{"material": "amorphous SiO₂/largely crystalline HfO₂ with an oxide layer of 75% Ta and 25% In", "family": "dipole layers between amorphous silica and largely crystalline hafnia", "design": {"dopant": "In", "codopant": "Ta", "share": 75}, "added_cations_1e14_per_cm2": {"In": 1.81, "Ta": 5.44}, "method": "Learned potentials made this structure. NEP89 quenched the two films, and PET-MAD relaxed them, and then, with every mass set to 25 u, melted the middle of the stack at 5000 K, held it at 3200 K for 4.5 ps, cooled it to 1400 K in 9 ps and then to 100 K, and relaxed it. r²SCAN at 500 eV (PAW, Γ point, dipole correction) then relaxed it for up to 12 steps, towards 0.12 eV/Å. Atoms tagged 0 stayed where the potentials put them, and those tagged 2 moved as one body. The undoped stacks' and crystalline oxides' values were calculated beforehand in the DFT code, with the same PAW files. A threshold shift is the vacuum step of a blank, which is the same stack with a layer of HfO₂, less this stack's.", "check_against_measurements": "This method missed its check: for six elements, differences between mean shifts were 0.32 V off, where 0.25 was allowed and predicting no change gives 0.44. That supports a large change's direction, and not its size. The other quantities are unchecked. No measured shift was compared for In.", "limits": "There is no silicon channel, gate metal or fixed charge, and the layer was put at the interface by hand. The potentials have no explicit long-range electrostatics. PET-MAD's energies favour large dipoles more than r²SCAN's do, so it probably exaggerates differences between layers. The slab's free faces can set its gap. The melt's height is fixed by an assumed volume for each oxide, which the added thickness mostly repeats.", "note": "This is one small glass. Its step scatters from glass to glass by 0.6 to 1.2 V, depending on the layer, so only the mean of many is a prediction. A state's shares are as the DFT code divides it among the atoms, and another division would give other shares.", "zero_of_the_shifts": "The blank only adds HfO₂ to HfO₂, which should shift nothing, yet its vacuum step lies 0.26 ± 0.05 V from that of the stack with no layer, for an unknown cause. So the zero of these shifts is unsure by about that much, and those from the blank were mostly more negative than the measured ones. This layer's mean shift is negative from the blank and positive from the stack with no layer, so the calculation doesn't show which way it moves a threshold.", "threshold_shift_of_all_cells_V": {"mean": -0.148, "standard_error": 0.063, "cells": 125, "mean_from_the_stack_with_no_layer": 0.108}, "r2SCAN": {"vacuum_step_hafnia_less_silica_eV": -1.574, "slab_gap_eV": 3.304, "highest_filled_state_shares": {"O": 0.95, "Si": 0.0, "Hf": 0.05, "Ta": 0.0, "In": 0.0}, "lowest_empty_state_shares": {"O": 0.36, "Si": 0.01, "Hf": 0.04, "Ta": 0.53, "In": 0.07}, "threshold_shift_V": 0.606, "largest_force_left_eV_per_angstrom": 0.113, "dopants": {"In": {"effective_coordination_number": 4.11, "oxygen_bond_angstrom": 2.089, "share_of_its_oxygens_on_Si": 0.11, "share_of_its_oxygens_on_Hf": 0.67}, "Ta": {"effective_coordination_number": 4.76, "oxygen_bond_angstrom": 1.928, "share_of_its_oxygens_on_Si": 0.44, "share_of_its_oxygens_on_Hf": 0.32}}, "Si_O_Si_bridges": 41, "oxygens_on_one_Si": 15, "O_O_bonds": 0}, "structure_from_the_learned_potentials": {"cell_angstrom": [10.5, 10.5, 30.0], "elements": "O O O Si O O Si O O Si Si Si O O Si Si O Si O Si O Si Si Si O O Si O Si O O O Si Si O O Si O O Si O O Si O O O O O O O O O O Si O Si Si O O Si O O O O O O O O Si O O O O Hf Hf O O O O O O O O Hf Hf O O Hf O O O Hf O O O O Hf Hf O O O O Hf O Hf O O O Hf O Hf Hf O O O O O Hf Hf Hf O O O Hf Hf O O Hf O Hf O O O Hf O Hf O O O O Hf O Hf O Ta Ta O Ta O O Ta O In O O O O Ta O O O O Ta O O O O O O In", "tags": "01101111001111000100001000001101110101111011110100001100111001111000101021211221222121121211111111222211122221221211122112212211122222112112221111111111111111111111111111", "positions_angstrom": [[9.99, 1.163, 5.536], [6.439, 1.324, 10.855], [3.597, 5.619, 13.344], [6.334, 0.602, 7.326], [10.244, 8.445, 9.512], [10.014, 2.888, 13.928], [9.688, 4.46, 14.27], [8.718, 7.132, 11.112], [8.33, 4.993, 8.029], [7.31, 4.896, 9.293], [10.333, 1.875, 9.491], [5.467, 7.517, 9.942], [10.297, 8.818, 12.236], [0.139, 3.095, 10.532], [10.016, 8.405, 7.917], [2.273, 7.023, 7.146], [2.165, 5.665, 6.248], [6.775, 7.376, 17.952], [5.89, 4.426, 8.612], [10.462, 2.546, 6.325], [2.137, 4.033, 8.318], [7.879, 7.685, 6.103], [3.302, 3.222, 11.383], [8.198, 4.75, 6.412], [9.816, 9.944, 7.416], [5.176, 10.099, 6.774], [4.969, 8.501, 6.996], [7.59, 0.715, 6.308], [5.694, 1.615, 12.258], [6.683, 6.502, 9.637], [8.616, 7.689, 7.54], [4.625, 2.884, 12.238], [0.586, 4.338, 11.451], [9.419, 8.571, 10.903], [2.608, 6.528, 8.671], [7.799, 4.544, 10.786], [9.007, 10.452, 6.091], [1.969, 3.786, 12.286], [3.545, 4.408, 10.339], [7.617, 0.518, 10.085], [3.014, 9.775, 11.052], [3.49, 7.952, 6.552], [4.495, 6.67, 12.478], [4.304, 6.745, 10.845], [8.774, 1.581, 9.728], [4.855, 0.264, 12.645], [8.546, 9.016, 5.339], [1.535, 0.804, 12.601], [6.987, 0.029, 8.691], [0.841, 7.789, 7.195], [8.214, 6.169, 5.569], [1.482, 3.083, 5.965], [5.616, 8.867, 10.912], [4.402, 9.408, 11.875], [6.249, 7.796, 6.258], [5.566, 3.624, 7.213], [2.399, 5.155, 9.456], [6.082, 6.27, 12.617], [0.771, 0.62, 10.01], [2.477, 4.132, 6.733], [10.492, 2.224, 7.908], [6.809, 1.976, 13.327], [8.303, 9.763, 10.829], [2.894, 1.867, 10.63], [2.231, 2.699, 14.628], [5.664, 2.043, 7.526], [4.088, 3.887, 6.585], [4.992, 8.235, 8.585], [2.021, 0.565, 11.063], [6.736, 4.058, 6.165], [1.136, 5.456, 10.429], [9.41, 3.754, 5.982], [3.546, 0.39, 22.647], [10.435, 0.242, 20.332], [2.134, 5.646, 23.132], [0.913, 7.581, 18.177], [3.245, 7.451, 19.622], [8.754, 2.148, 24.612], [8.756, 9.144, 24.613], [3.428, 4.693, 16.177], [1.019, 0.397, 22.847], [6.27, 3.898, 22.847], [0.697, 9.148, 24.659], [8.424, 7.468, 20.371], [10.05, 0.396, 24.239], [7.43, 2.47, 20.956], [9.265, 9.42, 16.09], [2.135, 9.146, 23.132], [6.371, 10.427, 15.999], [8.755, 5.648, 24.614], [0.749, 5.098, 14.667], [1.879, 3.599, 19.999], [8.68, 0.464, 19.375], [6.276, 0.067, 18.511], [9.94, 6.07, 20.199], [5.066, 1.703, 20.634], [2.132, 1.177, 17.375], [6.733, 0.428, 20.403], [8.798, 7.391, 22.654], [3.505, 9.144, 24.605], [8.798, 0.392, 22.656], [0.696, 2.148, 24.66], [8.076, 10.45, 17.411], [5.502, 8.078, 17.255], [9.106, 4.177, 20.565], [6.271, 0.399, 22.846], [3.545, 3.894, 22.649], [1.017, 3.896, 22.844], [4.798, 7.396, 24.234], [10.084, 8.757, 20.421], [7.386, 9.148, 23.14], [2.133, 2.148, 23.131], [7.523, 9.158, 21.101], [5.944, 2.147, 24.66], [7.602, 5.522, 21.064], [8.022, 1.968, 16.833], [1.855, 5.454, 20.855], [4.798, 0.396, 24.232], [10.05, 3.896, 24.238], [1.258, 7.389, 20.041], [0.813, 0.231, 18.6], [1.02, 7.396, 22.846], [6.271, 7.398, 22.849], [5.612, 3.716, 20.53], [4.798, 3.896, 24.233], [5.945, 5.646, 24.661], [1.981, 9.389, 20.988], [4.774, 9.902, 17.149], [6.394, 7.111, 19.522], [7.385, 2.148, 23.139], [3.503, 2.145, 24.602], [3.505, 5.648, 24.604], [0.698, 5.646, 24.658], [10.05, 7.396, 24.238], [8.744, 4.016, 18.648], [4.748, 7.358, 20.749], [3.547, 7.392, 22.647], [2.33, 1.927, 20.991], [0.012, 2.74, 20.398], [8.795, 3.895, 22.656], [7.385, 5.647, 23.141], [5.944, 9.149, 24.66], [3.535, 0.249, 20.565], [1.819, 3.0, 18.064], [0.553, 1.377, 14.115], [9.657, 8.764, 14.089], [9.619, 0.23, 13.842], [7.902, 5.909, 12.309], [3.533, 0.246, 18.611], [3.868, 3.78, 19.251], [2.49, 4.505, 14.52], [10.059, 4.999, 12.502], [6.638, 1.828, 15.263], [0.809, 0.814, 15.884], [8.078, 8.329, 18.295], [0.718, 8.132, 14.774], [7.226, 5.993, 17.224], [4.474, 3.602, 17.399], [2.894, 9.808, 16.409], [4.165, 1.877, 16.833], [9.186, 4.379, 15.885], [8.467, 7.39, 13.669], [7.789, 4.138, 17.102], [6.146, 3.797, 18.528], [4.936, 5.448, 21.103], [4.161, 8.2, 12.962], [8.126, 4.772, 13.794], [6.023, 3.679, 16.102], [5.056, 9.481, 20.772], [0.926, 8.912, 16.693]]}, "structure_after_r2SCAN": {"cell_angstrom": [10.5, 10.5, 30.0], "elements": "O O O Si O O Si O O Si Si Si O O Si Si O Si O Si O Si Si Si O O Si O Si O O O Si Si O O Si O O Si O O Si O O O O O O O O O O Si O Si Si O O Si O O O O O O O O Si O O O O Hf Hf O O O O O O O O Hf Hf O O Hf O O O Hf O O O O Hf Hf O O O O Hf O Hf O O O Hf O Hf Hf O O O O O Hf Hf Hf O O O Hf Hf O O Hf O Hf O O O Hf O Hf O O O O Hf O Hf O Ta Ta O Ta O O Ta O In O O O O Ta O O O O Ta O O O O O O In", "tags": "01101111001111000100001000001101110101111011110100001100111001111000101021211221222121121211111111222211122221221211122112212211122222112112221111111111111111111111111111", "positions_angstrom": [[9.99, 1.163, 5.536], [6.58, 1.215, 10.888], [3.758, 5.471, 13.31], [6.334, 0.602, 7.326], [10.279, 8.352, 9.492], [10.271, 2.598, 13.721], [9.916, 4.137, 14.184], [8.794, 6.954, 11.118], [8.33, 4.993, 8.029], [7.31, 4.896, 9.293], [10.445, 1.768, 9.458], [5.538, 7.482, 9.905], [10.434, 8.641, 12.136], [0.284, 2.966, 10.505], [10.016, 8.405, 7.917], [2.273, 7.023, 7.146], [2.165, 5.665, 6.248], [7.181, 6.786, 17.784], [5.89, 4.426, 8.612], [10.462, 2.546, 6.325], [2.137, 4.033, 8.318], [7.879, 7.685, 6.103], [3.471, 3.109, 11.273], [8.198, 4.75, 6.412], [9.816, 9.944, 7.416], [5.176, 10.099, 6.774], [4.969, 8.501, 6.996], [7.59, 0.715, 6.308], [5.794, 1.489, 12.259], [6.761, 6.504, 9.566], [8.616, 7.689, 7.54], [4.784, 2.798, 12.155], [0.761, 4.181, 11.438], [9.458, 8.401, 10.877], [2.608, 6.528, 8.671], [7.789, 4.475, 10.773], [9.007, 10.452, 6.091], [2.158, 3.615, 12.213], [3.649, 4.332, 10.256], [7.708, 0.389, 10.082], [3.166, 9.625, 10.903], [3.49, 7.952, 6.552], [4.629, 6.552, 12.462], [4.436, 6.644, 10.826], [8.922, 1.395, 9.772], [4.884, 0.166, 12.607], [8.546, 9.016, 5.339], [1.676, 0.593, 12.41], [6.987, 0.029, 8.691], [0.841, 7.789, 7.195], [8.214, 6.169, 5.569], [1.482, 3.083, 5.965], [5.736, 8.787, 10.903], [4.491, 9.294, 11.831], [6.249, 7.796, 6.258], [5.566, 3.624, 7.213], [2.473, 5.134, 9.45], [6.22, 6.174, 12.65], [0.968, 0.528, 9.825], [2.477, 4.132, 6.733], [10.492, 2.224, 7.908], [6.856, 1.751, 13.403], [8.337, 9.584, 10.796], [3.105, 1.74, 10.519], [2.497, 2.412, 14.458], [5.664, 2.043, 7.526], [4.088, 3.887, 6.585], [4.992, 8.235, 8.585], [2.205, 0.434, 10.881], [6.736, 4.058, 6.165], [1.252, 5.375, 10.479], [9.41, 3.754, 5.982], [3.995, -0.228, 22.461], [10.921, -0.383, 20.132], [2.583, 5.029, 22.946], [1.394, 6.968, 17.965], [3.695, 6.804, 19.466], [9.204, 1.531, 24.426], [9.206, 8.526, 24.427], [3.726, 4.28, 16.11], [1.468, -0.22, 22.661], [6.719, 3.281, 22.661], [1.146, 8.53, 24.473], [8.857, 6.872, 20.153], [10.5, -0.221, 24.053], [7.874, 1.839, 20.794], [9.748, 8.966, 16.034], [2.584, 8.529, 22.946], [6.762, 9.783, 15.824], [9.205, 5.031, 24.428], [0.995, 4.764, 14.637], [2.348, 3.012, 19.844], [9.124, -0.126, 19.2], [6.687, -0.555, 18.359], [10.376, 5.481, 19.957], [5.505, 1.095, 20.465], [2.614, 0.563, 17.147], [7.182, -0.173, 20.244], [9.247, 6.774, 22.468], [3.954, 8.527, 24.419], [9.248, -0.225, 22.47], [1.145, 1.53, 24.474], [8.472, 9.952, 17.265], [5.875, 7.439, 17.107], [9.563, 3.597, 20.363], [6.72, -0.218, 22.66], [3.994, 3.276, 22.463], [1.466, 3.279, 22.658], [5.247, 6.779, 24.048], [10.531, 8.153, 20.182], [7.835, 8.53, 22.954], [2.582, 1.53, 22.945], [7.974, 8.547, 20.915], [6.393, 1.53, 24.474], [8.047, 4.909, 20.879], [8.243, 1.43, 16.682], [2.269, 4.843, 20.698], [5.247, -0.222, 24.046], [10.5, 3.279, 24.052], [1.705, 6.785, 19.836], [1.286, -0.315, 18.405], [1.469, 6.779, 22.66], [6.72, 6.781, 22.662], [6.064, 3.145, 20.398], [5.247, 3.279, 24.047], [6.394, 5.029, 24.475], [2.403, 8.798, 20.783], [5.199, 9.256, 16.996], [6.83, 6.504, 19.358], [7.834, 1.53, 22.952], [3.952, 1.528, 24.416], [3.954, 5.031, 24.418], [1.147, 5.028, 24.472], [10.499, 6.778, 24.052], [9.012, 3.397, 18.52], [5.202, 6.754, 20.595], [3.996, 6.775, 22.461], [2.729, 1.301, 20.807], [0.471, 2.183, 20.097], [9.244, 3.278, 22.47], [7.834, 5.03, 22.954], [6.394, 8.532, 24.474], [3.995, -0.341, 20.379], [2.571, 2.463, 17.824], [0.814, 1.1, 13.992], [9.977, 8.467, 14.012], [9.86, -0.061, 13.878], [8.027, 5.732, 12.362], [3.996, -0.336, 18.426], [4.303, 3.241, 19.256], [2.744, 4.22, 14.454], [10.232, 4.797, 12.506], [6.623, 1.27, 15.285], [1.284, 0.395, 15.674], [8.477, 7.748, 18.1], [1.074, 7.74, 14.523], [7.608, 5.42, 17.054], [4.702, 3.076, 17.306], [3.308, 9.227, 16.23], [4.626, 1.312, 16.576], [9.495, 3.832, 15.785], [8.682, 7.172, 13.678], [8.064, 3.546, 16.956], [6.442, 3.245, 18.374], [5.415, 4.871, 21.033], [4.264, 8.087, 12.922], [8.334, 4.549, 13.804], [6.254, 3.229, 16.013], [5.484, 8.869, 20.616], [1.364, 8.304, 16.492]]}, "run_times": ["melt and quench of 2 cells with the learned potential PET-MAD, 64 runs (170 atoms): 2,376 to 5,275 s each on 4 vCPUs (AMD EPYC, Intel Xeon).", "r²SCAN relaxation, 128 runs (170 atoms): 103 to 959 s each on 16 vCPUs (AMD EPYC, Intel Xeon).", "HSE06 single point, 4 runs (170 atoms): 453 to 756 s each on 16 vCPUs (AMD EPYC, Intel Xeon)."]}